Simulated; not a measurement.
{"formula": "Y3Sc2S7", "space_group": "C2/m", "property": "electric field gradients and quadrupole couplings", "method": {"name": "r²SCAN", "program": "dft", "known_error": "In our tests on 74 crystals, 83 quadrupole couplings of various elements lay typically 10% from the measured ones, and within 25% four times in five, though small ones can be far off."}, "notes": ["The gradients are for atoms at rest. Vzz is the tensor's principal value of largest size. A coupling is the size of eQVzz/h, for the isotope's tabulated quadrupole moment Q (Stone, IAEA, INDC(NDS)-0833, 2021). A site's number counts its element's sites in the structure's order."], "caution": "Some of these results are doubtful; see the notes after them.", "values": {"sites": {"Y1": {"Vzz_1e21_V_per_m2": -1.16, "asymmetry": 0.26}, "Y2": {"Vzz_1e21_V_per_m2": 6.28, "asymmetry": 0.81}, "Sc": {"Vzz_1e21_V_per_m2": -0.53, "asymmetry": 0.0, "Vzz_axis": "at 16° to its shortest bond (to S)", "isotope": "45Sc", "quadrupole_coupling_size_MHz": 2.82, "highest_NQR_line_MHz": 0.604}, "S1": {"Vzz_1e21_V_per_m2": -1.72, "asymmetry": 0.42, "isotope": "33S", "quadrupole_coupling_size_MHz": 2.89, "highest_NQR_line_MHz": 1.49}, "S2": {"Vzz_1e21_V_per_m2": 2.14, "asymmetry": 0.38, "isotope": "33S", "quadrupole_coupling_size_MHz": 3.58, "highest_NQR_line_MHz": 1.84}, "S3": {"Vzz_1e21_V_per_m2": -2.35, "asymmetry": 0.17, "isotope": "33S", "quadrupole_coupling_size_MHz": 3.95, "highest_NQR_line_MHz": 1.99}, "S4": {"Vzz_1e21_V_per_m2": -1.74, "asymmetry": 0.51, "isotope": "33S", "quadrupole_coupling_size_MHz": 2.92, "highest_NQR_line_MHz": 1.52}}}, "structure": {"cell": {"a": 12.417, "b": 3.74, "c": 11.381, "beta": 105.16}, "sites": [["Y", "2a", 0, 0, 0], ["Y", "4i", 0.3037, 0, 0.2013], ["Sc", "4i", 0.1109, 0, 0.4292], ["S", "2d", 0, 0.5, 0.5], ["S", "4i", 0.0328, 0, 0.7764], ["S", "4i", 0.2638, 0, 0.6375], ["S", "4i", 0.338, 0, 0.9459]], "relaxed_in": "r²SCAN", "starting_structure": "a calculated one from the Open Quantum Materials Database"}, "ground_state": {"method": "r²SCAN", "program": "dft", "energy_above_hull_meV_per_atom": 13, "magnetic_order": "none"}, "notes_on_the_results": {"notes": ["At Y1, Y2, S1, S2, S3 and S4, a coarser mesh of k-points may change the gradient by up to a quarter, or by 0.04 × 10²¹ V/m² where it is small.", "Where the asymmetry is near 1, Vzz's sign and axis say little.", "The remaining notes are on the crystal's structure and ground state.", "Another structure of this formula, one built by analogy with a form of Ho₃Sc₂S₇, in space group Cm, lies 7 meV per atom below the crystal."]}, "run_times": {"this_property": ["r²SCAN single point with electric field gradients, 2 runs (12 atoms): 14 s (432 k-points) and 39 s (800 k-points) on 16 vCPUs (Intel Xeon)."]}}